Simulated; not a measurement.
{"formula": "Sr3Ce2ZrP6", "space_group": "C2/m", "property": "relaxed structure and formation energy", "method": {"name": "r²SCAN+rVV10", "program": "dft", "known_error": "On compounds with a large volume per atom in our tests, it missed measured formation enthalpies by 0.06 eV per atom and volumes by 1.7% on average. Its competing phases and elements may have used any of our builds. Put on one zero, their energies agreed within 0.13 meV per atom in nine of ten, but about one magnetic run in fifty ended in another state."}, "notes": ["A learned potential took the relaxation's first steps, and DFT finished it. No distortion of lower symmetry was looked for, except any that an order of spins or orbitals brings, so the crystal may be unstable against one.", "The hull is built from a list of measured and predicted phases of these elements, in the same method. Most of those were relaxed by a learned potential and then loosely by DFT, which in a few left the potential's cell as it was.", "In our tests the cohesive energies of 22 transition metals missed by 0.4 eV per atom on average, and a compound carries its elements' errors in proportion.", "A label such as Sr1 counts that element's sites, in the structure's order.", "Our list of phases has no other structure of this formula, so none was compared.", "r²SCAN leaves the 4f electron of trivalent Ce at the Fermi level, which can make an insulator a metal. A partly filled 4f shell has several states in r²SCAN, and a calculation can end in one that is up to 0.1 eV per atom above the lowest."], "caution": "Some of these results are doubtful; see the notes after them.", "values": {"formation_energy_eV_per_atom": -1.478, "energy_above_hull_meV_per_atom": 6, "cohesive_energy_eV_per_atom": 4.96, "band_gap_eV": 0.61, "gap_is_direct": false, "least_direct_gap_eV": 0.8, "density_g_per_cm3": 4.5, "volume_Å3_per_atom": 25.25, "magnetic_order": "none", "dimensions_of_bonding": 3, "is_polar": false, "nearest_neighbours_Å": {"Zr–P": 2.73, "Ce–P": 2.84, "Sr–P": 3.05}, "neighbours": {"Sr1": "6 P (4 at 3.05 and 2 at 3.15 Å) [SrP₆ octahedron, angles 81 to 99°]", "Sr2": "6 P (2 at 3.05, 2 at 3.06 and 2 at 3.14 Å) [SrP₆ octahedron, angles 81 to 97°]", "Ce": "6 P at 2.84 Å [CeP₆ octahedron, angles 83 to 95°]", "Zr": "6 P at 2.73 Å [ZrP₆ octahedron, angles 87 to 93°]", "P1": "1 Zr at 2.73 Å, 2 Ce at 2.84 Å and 3 Sr (2 at 3.06 and 1 at 3.15 Å)", "P2": "1 Zr at 2.73 Å, 2 Ce at 2.84 Å and 3 Sr (2 at 3.05 and 1 at 3.14 Å)"}, "lowest_mixture_of_other_formulas": [{"formula": "SrCeP2", "space_group": "R-3m", "share_of_atoms": 0.667, "formation_energy_eV_per_atom": -1.504, "structure_is_from": "Alexandria"}, {"formula": "SrZrP2", "space_group": "R-3m", "share_of_atoms": 0.333, "formation_energy_eV_per_atom": -1.444, "structure_is_from": "Alexandria"}], "energy_above_that_mixture_meV_per_atom": 6}, "structure": {"cell": {"a": 7.122, "b": 12.336, "c": 7.295, "beta": 109.02}, "sites": [["Sr", "2a", 0, 0, 0], ["Sr", "4g", 0, 0.332, 0], ["Ce", "4h", 0, 0.1664, 0.5], ["Zr", "2d", 0, 0.5, 0.5], ["P", "4i", 0.2509, 0, 0.7156], ["P", "8j", 0.2324, 0.3393, 0.7154]], "relaxed_in": "r²SCAN+rVV10", "before_relaxation": {"source": "a calculated one from the Alexandria database", "space_group": "C2/m", "cell": {"a": 7.147, "b": 12.38, "c": 7.32, "beta": 109.02}, "sites": [["Sr", "2a", 0, 0, 0], ["Sr", "4g", 0, 0.3322, 0], ["Ce", "4h", 0, 0.1664, 0.5], ["Zr", "2d", 0, 0.5, 0.5], ["P", "4i", 0.2506, 0, 0.7148], ["P", "8j", 0.2322, 0.3393, 0.7147]]}}, "notes_on_the_results": {"notes": ["With a gap as narrow as this crystal's, r²SCAN+rVV10 can put the wrong valley lowest, as it does in Ge.", "Through its 6 P, each Sr shares edges with 6 Sr, 4 Ce and 2 Zr, and corners with 4 Ce and 2 Zr. Through its 6 P, Ce shares edges with 6 Sr, 3 Ce and 3 Zr, and corners with 6 Sr. Through its 6 P, Zr shares edges with 6 Sr and 6 Ce, and corners with 6 Sr.", "The formation energy is relative to fcc Sr (ferromagnetic in r²SCAN+rVV10, unlike the real metal; the moments lower that metal by about 8 meV per Sr atom), fcc Ce, ω-Zr (lower in r²SCAN+rVV10 than its usual form) and black P (measured enthalpies usually start from red P or else from white P, which lies higher).", "No moments survive from a start with parallel spins.", "The band gap is indirect, from Γ to the zone-boundary point k = (0, 1, 0). The least direct gap lies at Γ. Here k is in the reciprocal axes of the conventional cell.", "At its size, the gap in r²SCAN+rVV10 is typically 20 to 40% too narrow, by our tests, and can be under half the real one.", "Its Ce comes out tetravalent, with no moment, which is doubtful in a compound without N, O, F or Cl: in our tests Ce was trivalent in all 30 such compounds that had a gap and a measured structure, though most of their formulas ask for that. So the real crystal, if it exists, may have moments on Ce, and then a narrower gap or none, whatever the method's usual error."]}, "run_times": {"relaxation_and_ground_state": ["The learned potential PET-MAD, first guess at the structure, which DFT may not use (12 atoms): 12 s on 4 vCPUs (Intel Xeon).", "r²SCAN+rVV10 single point (12 atoms, 32 k-points, spin-polarised): 11 s on 4 vCPUs (Intel Xeon).", "r²SCAN+rVV10 single point, 2 runs (12 atoms): 12 s (135 k-points) and 13 s (192 k-points) on 16 vCPUs (Intel Xeon).", "r²SCAN+rVV10 relaxation (12 atoms, 63 k-points, 5 steps): 8 s on 16 vCPUs (Intel Xeon).", "r²SCAN+rVV10 single point with band energies, 2 runs (12 atoms, 100 k-points): 12 s (bands at 18 k-points) and 34 s (bands at 151 k-points) on 16 vCPUs (Intel Xeon).", "Together these used 23 vCPU-minutes."]}}